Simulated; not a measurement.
{"formula": "K3YSc2Se6", "space_group": "C2/m", "property": "orbital make-up of the electronic states", "method": {"name": "r²SCAN+rVV10, with Löwdin's projections of the states", "program": "our DFT code", "known_error": "In our tests on 61 crystals, our DFT code and VASP agreed within 0.05 eV on a centre and 1 point on a share nine times in ten, but another choice of orbitals often changes a share by 10 to 60% of itself, and typically moves a centre by 0.1 eV, or by 0.3 for an early metal's d and 0.7 for a metal's p."}, "notes": ["Our DFT code projects the states on free atoms' orbitals, made orthogonal by Löwdin's method, and our own script averages over energy, so counts and shares are approximate.", "A shell's centre is the mean energy of the middle 80% of its filled states, over all its element's atoms, and its marks are the means around their 10% and 90% points. Its count includes its share of the bonds, so a formally empty shell has one too.", "Energies are from the valence-band top, and states are counted down to −17 eV. A shell may have gaps between its marks, so its centre is a mean and needn't be a level. Weight in a distant band can pull a mark far out, and the centre too.", "The shares of the highest filled and the lowest empty state are means over any states that are degenerate with them. Those within 0.3 eV can differ, since a flatter band nearby can outweigh that state.", "The rest of the states lies in shells that aren't named, such as most elements' outer s, or in no orbital, as between the atoms. Most metals' empty p shells aren't projected on, so their neighbours' counts and shares take in part of that weight.", "The d shells of Y and Sc are wide enough to take in part of the neighbours' states, so their weight in the filled states can be too high.", "These states are calculated without spin–orbit coupling, which would split Se 4p.", "The remaining notes are on the crystal's structure and ground state.", "The gap in r²SCAN+rVV10 is typically 20 to 30% too narrow, by our tests."], "values": {"filled_shells": {"K 3p": {"electrons_per_atom": 6.0, "centre_eV": -13.43, "lower_mark_eV": -13.6, "upper_mark_eV": -13.1}, "Y 4d": {"electrons_per_atom": 1.8, "centre_eV": null, "lower_mark_eV": null, "upper_mark_eV": -1.3}, "Sc 3d": {"electrons_per_atom": 1.6, "centre_eV": null, "lower_mark_eV": null, "upper_mark_eV": -1.2}, "Se 4p": {"electrons_per_atom": 4.9, "centre_eV": -1.82, "lower_mark_eV": -3.0, "upper_mark_eV": -0.7}}, "shares_within_0.3_eV_of_the_valence_band_top_percent": {"Se 4p": 95, "Sc 3d": 2, "Y 4d": 1, "the rest": 2}, "shares_within_0.3_eV_of_the_conduction_band_bottom_percent": {"Sc 3d": 64, "Y 4d": 18, "Se 4p": 7, "the rest": 12}, "shares_of_the_highest_filled_state_percent": {"Se 4p": 99, "the rest": 1}, "shares_of_the_lowest_empty_state_percent": {"Sc 3d": 61, "Y 4d": 20, "Se 4p": 5, "the rest": 14}}, "structure": {"cell": {"a": 7.005, "b": 12.131, "c": 7.882, "beta": 107.26}, "sites": [["K", "2a", 0, 0, 0], ["K", "4g", 0, 0.3364, 0], ["Y", "2d", 0, 0.5, 0.5], ["Sc", "4h", 0, 0.167, 0.5], ["Se", "4i", 0.2214, 0, 0.7001], ["Se", "8j", 0.2398, 0.3273, 0.7011]], "relaxed_in": "r²SCAN+rVV10", "starting_structure": "a calculated one from the Alexandria database"}, "ground_state": {"method": "r²SCAN+rVV10", "program": "our DFT code", "energy_above_hull_meV_per_atom": 7, "magnetic_order": "none"}, "notes_on_the_results": {"notes": ["Part of Y 4d lies far down, among the s bands, which pull its lower mark down to −11.3 eV, and can pull its centre too, which comes out at −2.97 eV, so neither is given as a value.", "Part of Sc 3d lies far down, among the s bands, which pull its lower mark down to −7.5 eV, and can pull its centre too, which comes out at −2.04 eV, so neither is given as a value.", "The highest energy at which K 3p holds most of the states is −13.29 eV, and the next band begins 0.65 eV above that."]}, "run_times": {"this_property": ["Our DFT code, r²SCAN+rVV10 single point with density of states (12 atoms, 100 k-points, 800-point k-mesh for the density of states): 59 s on 16 vCPUs (Intel Xeon)."]}}